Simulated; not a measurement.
{"formula": "C18H15NO2", "space_group": "P-1", "property": "orbital make-up of the electronic states", "method": {"name": "r²SCAN+rVV10, with Löwdin's projections of the states", "program": "our DFT code", "known_error": "In our tests on 61 crystals, our DFT code and VASP agreed within 0.05 eV on a centre and 1 point on a share nine times in ten, but another choice of orbitals often changes a share by 10 to 60% of itself, and typically moves a centre by 0.1 eV, or by 0.3 for an early metal's d and 0.7 for a metal's p."}, "notes": ["Our DFT code projects the states on free atoms' orbitals, made orthogonal by Löwdin's method, and our own script averages over energy, so counts and shares are approximate.", "A shell's centre is the mean energy of the middle 80% of its filled states, over all its element's atoms, and its marks are the means around their 10% and 90% points. Its count includes its share of the bonds, so a formally empty shell has one too.", "Energies are from the valence-band top, and states are counted down to −12 eV. A shell may have gaps between its marks, so its centre is a mean and needn't be a level. Weight in a distant band can pull a mark far out, and the centre too.", "The shares of the highest filled and the lowest empty state are means over any states that are degenerate with them. Those within 0.3 eV can differ, since a flatter band nearby can outweigh that state.", "The rest of the states lies in shells that aren't named, such as most elements' outer s, or in no orbital, as between the atoms.", "The remaining notes are on the crystal's structure and ground state.", "In a crystal of molecules, the gap in r²SCAN+rVV10 was typically 35 to 45% narrower than by G₀W₀ in our tests."], "caution": "Some of these results are doubtful; see the notes after them.", "values": {"filled_shells": {"C 2p": {"electrons_per_atom": 2.8, "centre_eV": -4.49, "lower_mark_eV": -9.1, "upper_mark_eV": -0.8}, "H 1s": {"electrons_per_atom": 0.7, "centre_eV": -5.09, "lower_mark_eV": -9.2, "upper_mark_eV": -2.6}, "O 2p": {"electrons_per_atom": 4.6, "centre_eV": -3.03, "lower_mark_eV": -6.4, "upper_mark_eV": -0.5}, "N 2p": {"electrons_per_atom": 3.3, "centre_eV": -5.3, "lower_mark_eV": -11.1, "upper_mark_eV": -0.8}}, "shares_within_0.3_eV_of_the_valence_band_top_percent": {"C 2p": 87, "O 2p": 8, "H 1s": 2, "N 2p": 1, "the rest": 1}, "shares_within_0.3_eV_of_the_conduction_band_bottom_percent": {"C 2p": 76, "O 2p": 12, "N 2p": 4, "H 1s": 3, "the rest": 4}, "shares_of_the_highest_filled_state_percent": {"C 2p": 90, "O 2p": 6, "H 1s": 2, "N 2p": 1, "the rest": 1}, "shares_of_the_lowest_empty_state_percent": {"C 2p": 79, "O 2p": 8, "N 2p": 6, "H 1s": 3, "the rest": 4}}, "structure": {"cell": {"a": 8.773, "b": 9.268, "c": 9.776, "alpha": 116.65, "beta": 105.46, "gamma": 98.73}, "sites": [["C", "2i", 0.0159, 0.1398, 0.236], ["C", "2i", 0.0616, 0.1435, 0.7879], ["C", "2i", 0.0615, 0.0107, 0.2467], ["C", "2i", 0.0804, 0.3039, 0.916], ["C", "2i", 0.0783, 0.445, 0.3375], ["C", "2i", 0.134, 0.3017, 0.2874], ["C", "2i", 0.1565, 0.1319, 0.6916], ["C", "2i", 0.1653, 0.8745, 0.8226], ["C", "2i", 0.193, 0.4488, 0.9483], ["C", "2i", 0.1767, 0.6037, 0.3851], ["C", "2i", 0.2337, 0.0059, 0.303], ["C", "2i", 0.2676, 0.2774, 0.723], ["C", "2i", 0.2871, 0.4368, 0.8517], ["C", "2i", 0.2948, 0.3241, 0.2825], ["C", "2i", 0.3365, 0.6251, 0.3834], ["C", "2i", 0.3768, 0.1923, 0.2221], ["C", "2i", 0.3923, 0.4856, 0.3305], ["C", "2i", 0.4688, 0.9593, 0.2215], ["H", "2i", 0.0083, 0.3155, 0.9928], ["H", "2i", 0.046, 0.5687, 0.6617], ["H", "2i", 0.1425, 0.0091, 0.5901], ["H", "2i", 0.1276, 0.7098, 0.4194], ["H", "2i", 0.1912, 0.8204, 0.9018], ["H", "2i", 0.2039, 0.8043, 0.7207], ["H", "2i", 0.2075, 0.5712, 0.0507], ["H", "2i", 0.2443, 1.0059, 0.8903], ["H", "2i", 0.3397, 0.2645, 0.646], ["H", "2i", 0.3748, 0.5502, 0.8769], ["H", "2i", 0.4134, 0.7488, 0.419], ["H", "2i", 0.4197, 0.8408, 0.2153], ["H", "2i", 0.4122, 0.9683, 0.6739], ["H", "2i", 0.4866, 0.9357, 0.1083], ["H", "2i", 0.4857, 0.5029, 0.676], ["O", "2i", 0.2712, 0.9376, 0.3831], ["O", "2i", 0.4836, 0.2131, 0.1676], ["N", "2i", 0.3484, 0.0535, 0.2429]], "relaxed_in": "r²SCAN+rVV10", "starting_structure": "a measured one from the Crystallography Open Database"}, "ground_state": {"method": "r²SCAN+rVV10", "program": "our DFT code", "energy_above_hull_meV_per_atom": 191, "magnetic_order": "none"}, "notes_on_the_results": {"notes": ["What a shell has below the lowest energy that is counted, as in the 2s bands of N, O and F, is left out, so its count can be short. That limit may run through a band here, so the marks and centres of N 2p may depend on it."]}, "run_times": {"this_property": ["Our DFT code, r²SCAN+rVV10 single point with density of states (72 atoms, 36 k-points, 7×7×7 k-mesh for the density of states): 3.3 min on 16 vCPUs (AMD EPYC)."]}}